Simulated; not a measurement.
{"series": "Fluorite oxides with 1 Pb on cation sites and 1 anion vacancy, in a cell of 32 formula units, stress-free", "what_changes": "the host", "about": "These values are gathered from the members' own records, and the series may have further members that aren't given here. A pair of members is compared in the methods that have both. The methods disagree on it if two put it in opposite orders, each by more than any stated margin, and it's otherwise too close to tell if one is within that margin. Signs are counted likewise. A percentage is null where the mean size is within the margin. Agreement between methods doesn't show that they're right.", "quantities": [{"quantity": "the monoclinic (P2₁/c) phase's energy over the polar phase's, in meV per formula unit", "methods_and_checks": ["DFT, from structures that the learned potential PET-MAD proposed. Each semilocal functional has its own relaxations, and any other method is a single point on those of r²SCAN+rVV10. The nearest checks against measurements follow, for r²SCAN+rVV10. The tetragonal phase's energy over the monoclinic's at 0 K, against the heats of that change in hot HfO2 and ZrO2: 28% too high on 2 values (mark 30%); the change is 98% off. This missed our marks. Whether the dopants with which one lab found a high remanent polarisation (Y, La, Sr, Ba, Nd, Sm and Er) favour polar over monoclinic HfO2, at 6.25%, more than those with a low one (Al, Ga, In, Mg, Co and Ni): 42 of 42 pairs go the right way. This met our marks. The order within either group wasn't tested. Which way HfO2's phases move with more Y, Sr, Ba, Mg or Ce, against experiment: 5 of 6 go the right way. This met our marks. The wrong one is Mg's."], "members": [{"member": "Hf0.5Zr0.5O2", "r²SCAN+rVV10": -24.0, "r²SCAN": -39.1, "PBEsol": -40.6, "LDA": -29.2, "HSE06": -47.8}, {"member": "HfO2", "r²SCAN+rVV10": -29.4, "r²SCAN": -45.3, "PBEsol": -45.2, "LDA": -34.7, "HSE06": -52.1}, {"member": "ZrO2", "r²SCAN+rVV10": -20.7, "r²SCAN": -35.1, "PBEsol": -38.0, "LDA": -25.8, "HSE06": -45.2}], "agreement": {"margin": 2.0, "all methods": {"on_each_member's_sign": {"agree": 3, "disagree": 0}, "on_each_pair's_order": {"agree": 3, "disagree": 0}}, "r²SCAN against r²SCAN+rVV10": {"on_each_member's_sign": {"agree": 3, "disagree": 0}, "on_each_pair's_order": {"agree": 3, "disagree": 0}, "mean_difference": -15.1, "mean_absolute_difference_as_percent_of_the_mean_size": 61.3, "mean_absolute_difference_in_changes_between_members_as_percent_of_their_mean_size": 17.2}, "PBEsol against r²SCAN+rVV10": {"on_each_member's_sign": {"agree": 3, "disagree": 0}, "on_each_pair's_order": {"agree": 3, "disagree": 0}, "mean_difference": -16.6, "mean_absolute_difference_as_percent_of_the_mean_size": 67.1, "mean_absolute_difference_in_changes_between_members_as_percent_of_their_mean_size": 17.2}, "LDA against r²SCAN+rVV10": {"on_each_member's_sign": {"agree": 3, "disagree": 0}, "on_each_pair's_order": {"agree": 3, "disagree": 0}, "mean_difference": -5.2, "mean_absolute_difference_as_percent_of_the_mean_size": 21.1, "mean_absolute_difference_in_changes_between_members_as_percent_of_their_mean_size": 2.3}, "HSE06 against r²SCAN+rVV10": {"on_each_member's_sign": {"agree": 3, "disagree": 0}, "on_each_pair's_order": {"agree": 3, "disagree": 0}, "mean_difference": -23.7, "mean_absolute_difference_as_percent_of_the_mean_size": 95.8, "mean_absolute_difference_in_changes_between_members_as_percent_of_their_mean_size": 20.7}}}, {"quantity": "the tetragonal (P4₂/nmc) phase's energy over the polar phase's, in meV per formula unit", "methods_and_checks": ["DFT, from structures that the learned potential PET-MAD proposed. Each semilocal functional has its own relaxations, and any other method is a single point on those of r²SCAN+rVV10. The nearest checks against measurements follow, for r²SCAN+rVV10. The tetragonal phase's energy over the monoclinic's at 0 K, against the heats of that change in hot HfO2 and ZrO2: 28% too high on 2 values (mark 30%); the change is 98% off. This missed our marks. Whether the dopants with which one lab found a high remanent polarisation (Y, La, Sr, Ba, Nd, Sm and Er) favour polar over monoclinic HfO2, at 6.25%, more than those with a low one (Al, Ga, In, Mg, Co and Ni): 42 of 42 pairs go the right way. This met our marks. The order within either group wasn't tested. Which way HfO2's phases move with more Y, Sr, Ba, Mg or Ce, against experiment: 5 of 6 go the right way. This met our marks. The wrong one is Mg's."], "members": [{"member": "Hf0.5Zr0.5O2", "note": "Its own record lists a doubt. Of the Hf and Zr that could have eight bonds in the tetragonal cell, fewer keep them in r²SCAN (48%) and PBEsol (59%) than in r²SCAN+rVV10 (85%). So that cell has distorted there, and part of the difference between the functionals is one of structure.", "r²SCAN+rVV10": 47.4, "PBEsol": 42.5, "LDA": 34.3, "HSE06": 46.6}, {"member": "HfO2", "note": "Its own record lists a doubt. The cell that is listed as tetragonal is so only on average. It has distorted with the cell's own period, and only 37% of the Hf and Zr that could have eight bonds keep them. An undistorted tetragonal phase would lie higher. In LDA, the tetragonal phase distorted past our own limits for counting it as that phase.", "r²SCAN+rVV10": 60.3, "r²SCAN": 60.2, "PBEsol": 52.7, "HSE06": 54.2}, {"member": "ZrO2", "r²SCAN+rVV10": 26.1, "r²SCAN": 29.3, "PBEsol": 25.0, "LDA": 10.7, "HSE06": 30.0}]}, {"quantity": "the polar phase's gap, in eV", "methods_and_checks": ["DFT, from structures that the learned potential PET-MAD proposed. Each semilocal functional has its own relaxations, and any other method is a single point on those of r²SCAN+rVV10. The gap counts a defect's level. The nearest checks against measurements follow. The HSE06 gap, against a film of Hf0.5Zr0.5O2: 6% too high on 1 value (mark 10%). This met our marks."], "members": [{"member": "Hf0.5Zr0.5O2", "r²SCAN+rVV10": 3.5, "r²SCAN": 3.53, "PBEsol": 3.05, "LDA": 3.03, "HSE06": 4.26}, {"member": "HfO2", "r²SCAN+rVV10": 3.54, "r²SCAN": 3.58, "PBEsol": 3.08, "LDA": 3.06, "HSE06": 4.3}, {"member": "ZrO2", "r²SCAN+rVV10": 3.41, "r²SCAN": 3.44, "PBEsol": 2.97, "LDA": 2.95, "HSE06": 4.17}], "agreement": {"margin": 0.03, "all methods": {"on_each_member's_sign": {"agree": 3, "disagree": 0}, "on_each_pair's_order": {"agree": 2, "disagree": 0, "too_close_to_tell": 1}}, "r²SCAN against r²SCAN+rVV10": {"on_each_member's_sign": {"agree": 3, "disagree": 0}, "on_each_pair's_order": {"agree": 3, "disagree": 0}, "mean_difference": 0.0333, "mean_absolute_difference_as_percent_of_the_mean_size": 1.0, "mean_absolute_difference_in_changes_between_members_as_percent_of_their_mean_size": 7.7}, "PBEsol against r²SCAN+rVV10": {"on_each_member's_sign": {"agree": 3, "disagree": 0}, "on_each_pair's_order": {"agree": 2, "disagree": 0, "too_close_to_tell": 1}, "mean_difference": -0.45, "mean_absolute_difference_as_percent_of_the_mean_size": 12.9, "mean_absolute_difference_in_changes_between_members_as_percent_of_their_mean_size": 15.4}, "LDA against r²SCAN+rVV10": {"on_each_member's_sign": {"agree": 3, "disagree": 0}, "on_each_pair's_order": {"agree": 2, "disagree": 0, "too_close_to_tell": 1}, "mean_difference": -0.47, "mean_absolute_difference_as_percent_of_the_mean_size": 13.5, "mean_absolute_difference_in_changes_between_members_as_percent_of_their_mean_size": 15.4}, "HSE06 against r²SCAN+rVV10": {"on_each_member's_sign": {"agree": 3, "disagree": 0}, "on_each_pair's_order": {"agree": 3, "disagree": 0}, "mean_difference": 0.76, "mean_absolute_difference_as_percent_of_the_mean_size": 21.8, "mean_absolute_difference_in_changes_between_members_as_percent_of_their_mean_size": 0.0}}}, {"quantity": "the barrier to uniform reversal by the tetragonal structure, in meV per formula unit", "methods_and_checks": ["DFT, from structures that the learned potential PET-MAD proposed. Each semilocal functional has its own relaxations, and any other method is a single point on those of r²SCAN+rVV10. A barrier is its top over the starting state, so it leaves out the larger climb from any lower structure on the way. Barriers have no measured values. The nearest checks against measurements follow, for r²SCAN+rVV10. The steepest slope of a uniform reversal's energy against its polarisation, on the route where it's least, against the coercive fields along c of (111) HfO2 films with Ce, Y or Zr: 7.7 times as large on 5 values (mark 50%). This missed our marks. Films switch by nuclei and moving walls."], "members": [{"member": "Hf0.5Zr0.5O2", "r²SCAN+rVV10": 62.9, "r²SCAN": 64.1, "PBEsol": 62.2, "LDA": 57.1, "HSE06": 58.5}, {"member": "HfO2", "r²SCAN+rVV10": 85.2, "r²SCAN": 83.3, "PBEsol": 78.4, "LDA": 77.5, "HSE06": 78.1}, {"member": "ZrO2", "r²SCAN+rVV10": 46.2, "r²SCAN": 44.0, "PBEsol": 43.8, "LDA": 42.1, "HSE06": 43.0}], "agreement": {"margin": 2.0, "all methods": {"on_each_member's_sign": {"agree": 3, "disagree": 0}, "on_each_pair's_order": {"agree": 3, "disagree": 0}}, "r²SCAN against r²SCAN+rVV10": {"on_each_member's_sign": {"agree": 3, "disagree": 0}, "on_each_pair's_order": {"agree": 3, "disagree": 0}, "mean_difference": -0.967, "mean_absolute_difference_as_percent_of_the_mean_size": 2.7, "mean_absolute_difference_in_changes_between_members_as_percent_of_their_mean_size": 8.7}, "PBEsol against r²SCAN+rVV10": {"on_each_member's_sign": {"agree": 3, "disagree": 0}, "on_each_pair's_order": {"agree": 3, "disagree": 0}, "mean_difference": -3.3, "mean_absolute_difference_as_percent_of_the_mean_size": 5.1, "mean_absolute_difference_in_changes_between_members_as_percent_of_their_mean_size": 15.6}, "LDA against r²SCAN+rVV10": {"on_each_member's_sign": {"agree": 3, "disagree": 0}, "on_each_pair's_order": {"agree": 3, "disagree": 0}, "mean_difference": -5.87, "mean_absolute_difference_as_percent_of_the_mean_size": 9.1, "mean_absolute_difference_in_changes_between_members_as_percent_of_their_mean_size": 9.2}, "HSE06 against r²SCAN+rVV10": {"on_each_member's_sign": {"agree": 3, "disagree": 0}, "on_each_pair's_order": {"agree": 3, "disagree": 0}, "mean_difference": -4.9, "mean_absolute_difference_as_percent_of_the_mean_size": 7.6, "mean_absolute_difference_in_changes_between_members_as_percent_of_their_mean_size": 10.0}}}, {"quantity": "the barrier to uniform reversal across the cation planes, in meV per formula unit", "methods_and_checks": ["DFT, from structures that the learned potential PET-MAD proposed. Each semilocal functional has its own relaxations, and any other method is a single point on those of r²SCAN+rVV10. A barrier is its top over the starting state, so it leaves out the larger climb from any lower structure on the way. Barriers have no measured values. The nearest checks against measurements follow, for r²SCAN+rVV10. The steepest slope of a uniform reversal's energy against its polarisation, on the route where it's least, against the coercive fields along c of (111) HfO2 films with Ce, Y or Zr: 7.7 times as large on 5 values (mark 50%). This missed our marks. Films switch by nuclei and moving walls."], "members": [{"member": "Hf0.5Zr0.5O2", "r²SCAN+rVV10": 140.9, "r²SCAN": 153.9, "PBEsol": 144.6, "LDA": 140.8, "HSE06": 172.5}, {"member": "HfO2", "r²SCAN+rVV10": 158.3, "r²SCAN": 170.1, "PBEsol": 156.7, "LDA": 156.6, "HSE06": 188.8}, {"member": "ZrO2", "r²SCAN+rVV10": 123.3, "r²SCAN": 136.0, "PBEsol": 128.5, "LDA": 124.6, "HSE06": 156.1}], "agreement": {"margin": 2.0, "all methods": {"on_each_member's_sign": {"agree": 3, "disagree": 0}, "on_each_pair's_order": {"agree": 3, "disagree": 0}}, "r²SCAN against r²SCAN+rVV10": {"on_each_member's_sign": {"agree": 3, "disagree": 0}, "on_each_pair's_order": {"agree": 3, "disagree": 0}, "mean_difference": 12.5, "mean_absolute_difference_as_percent_of_the_mean_size": 8.9, "mean_absolute_difference_in_changes_between_members_as_percent_of_their_mean_size": 3.4}, "PBEsol against r²SCAN+rVV10": {"on_each_member's_sign": {"agree": 3, "disagree": 0}, "on_each_pair's_order": {"agree": 3, "disagree": 0}, "mean_difference": 2.43, "mean_absolute_difference_as_percent_of_the_mean_size": 2.5, "mean_absolute_difference_in_changes_between_members_as_percent_of_their_mean_size": 19.4}, "LDA against r²SCAN+rVV10": {"on_each_member's_sign": {"agree": 3, "disagree": 0}, "on_each_pair's_order": {"agree": 3, "disagree": 0}, "mean_difference": -0.167, "mean_absolute_difference_as_percent_of_the_mean_size": 0.7, "mean_absolute_difference_in_changes_between_members_as_percent_of_their_mean_size": 8.6}, "HSE06 against r²SCAN+rVV10": {"on_each_member's_sign": {"agree": 3, "disagree": 0}, "on_each_pair's_order": {"agree": 3, "disagree": 0}, "mean_difference": 31.6, "mean_absolute_difference_as_percent_of_the_mean_size": 22.5, "mean_absolute_difference_in_changes_between_members_as_percent_of_their_mean_size": 6.6}}}, {"quantity": "the barrier on the lowest free path found, in meV per formula unit", "methods_and_checks": ["DFT, from structures that the learned potential PET-MAD proposed. Each semilocal functional has its own relaxations, and any other method is a single point on those of r²SCAN+rVV10. A barrier is its top over the starting state, so it leaves out the larger climb from any lower structure on the way. On a free path the rows of atoms needn't reverse in step, so its barrier depends on the cell's size. The main method is r²SCAN+rVV10. The other methods have only the saddle that is highest in the main one. Barriers have no measured values. The nearest checks against measurements follow, for r²SCAN+rVV10. The steepest slope of a uniform reversal's energy against its polarisation, on the route where it's least, against the coercive fields along c of (111) HfO2 films with Ce, Y or Zr: 7.7 times as large on 5 values (mark 50%). This missed our marks. Films switch by nuclei and moving walls."], "members": [{"member": "Hf0.5Zr0.5O2", "note": "Its own record lists a doubt. The free path's top lies at 2.57 eV a cell in PET-MAD and 1.53 in r²SCAN+rVV10, where an atom has moved 0.59 Å from the path. So the search is a poor guide here, and it wasn't tested that this saddle still joins the two states.", "r²SCAN+rVV10": 48.0, "r²SCAN": 47.3, "PBEsol": 44.3, "LDA": 40.0, "HSE06": 45.1}, {"member": "HfO2", "r²SCAN+rVV10": 57.5, "r²SCAN": 61.8, "PBEsol": 56.0, "LDA": 55.4}, {"member": "ZrO2", "note": "Its own record lists a doubt. The structure found as the free path's top lies no higher than an end of its path in LDA (33.8 meV per formula unit), so it's no top there, and isn't given as a barrier.", "r²SCAN+rVV10": 39.9, "r²SCAN": 38.7, "PBEsol": 37.3, "HSE06": 37.6}]}, {"quantity": "the polarisation that reverses by the tetragonal structure, in μC/cm²", "methods_and_checks": ["DFT, from structures that the learned potential PET-MAD proposed. Each semilocal functional has its own relaxations, and any other method is a single point on those of r²SCAN+rVV10. The nearest checks against measurements follow, for r²SCAN+rVV10. The polarisation by the tetragonal route, against spontaneous ones inferred from Y-doped HfO2 films: 12% off on 3 values (mark 20%). This met our marks. That polarisation, against √3 times the remanent one of (111) HfO2 films with Ce, Y or Zr: 2.1 times as large on 5 values (mark 20%); the changes are 46% off; 2 of 2 go the right way. This missed our marks. A remanent value counts only the part of a film that is polar and switches."], "members": [{"member": "Hf0.5Zr0.5O2", "r²SCAN+rVV10": 48.4, "r²SCAN": 46.5, "PBEsol": 49.1, "LDA": 51.2}, {"member": "HfO2", "r²SCAN+rVV10": 49.2, "r²SCAN": 47.2, "PBEsol": 49.6, "LDA": 52.0}, {"member": "ZrO2", "r²SCAN+rVV10": 47.5, "r²SCAN": 45.3, "PBEsol": 48.5, "LDA": 50.3}], "agreement": {"margin": 0.3, "all methods": {"on_each_member's_sign": {"agree": 3, "disagree": 0}, "on_each_pair's_order": {"agree": 3, "disagree": 0}}, "r²SCAN against r²SCAN+rVV10": {"on_each_member's_sign": {"agree": 3, "disagree": 0}, "on_each_pair's_order": {"agree": 3, "disagree": 0}, "mean_difference": -2.03, "mean_absolute_difference_as_percent_of_the_mean_size": 4.2, "mean_absolute_difference_in_changes_between_members_as_percent_of_their_mean_size": 17.6}, "PBEsol against r²SCAN+rVV10": {"on_each_member's_sign": {"agree": 3, "disagree": 0}, "on_each_pair's_order": {"agree": 3, "disagree": 0}, "mean_difference": 0.7, "mean_absolute_difference_as_percent_of_the_mean_size": 1.4, "mean_absolute_difference_in_changes_between_members_as_percent_of_their_mean_size": 35.3}, "LDA against r²SCAN+rVV10": {"on_each_member's_sign": {"agree": 3, "disagree": 0}, "on_each_pair's_order": {"agree": 3, "disagree": 0}, "mean_difference": 2.8, "mean_absolute_difference_as_percent_of_the_mean_size": 5.8, "mean_absolute_difference_in_changes_between_members_as_percent_of_their_mean_size": 0.0}}}, {"quantity": "the polarisation that reverses across the cation planes, in μC/cm²", "methods_and_checks": ["DFT, from structures that the learned potential PET-MAD proposed. Each semilocal functional has its own relaxations, and any other method is a single point on those of r²SCAN+rVV10. The nearest checks against measurements follow, for r²SCAN+rVV10. The polarisation by the tetragonal route, against spontaneous ones inferred from Y-doped HfO2 films: 12% off on 3 values (mark 20%). This met our marks. That polarisation, against √3 times the remanent one of (111) HfO2 films with Ce, Y or Zr: 2.1 times as large on 5 values (mark 20%); the changes are 46% off; 2 of 2 go the right way. This missed our marks. A remanent value counts only the part of a film that is polar and switches."], "members": [{"member": "Hf0.5Zr0.5O2", "r²SCAN+rVV10": 65.4, "r²SCAN": 66.8, "PBEsol": 65.3, "LDA": 65.1}, {"member": "HfO2", "r²SCAN+rVV10": 66.3, "r²SCAN": 67.7, "PBEsol": 66.1, "LDA": 65.7}, {"member": "ZrO2", "r²SCAN+rVV10": 64.7, "r²SCAN": 66.2, "PBEsol": 64.6, "LDA": 64.5}], "agreement": {"margin": 0.3, "all methods": {"on_each_member's_sign": {"agree": 3, "disagree": 0}, "on_each_pair's_order": {"agree": 3, "disagree": 0}}, "r²SCAN against r²SCAN+rVV10": {"on_each_member's_sign": {"agree": 3, "disagree": 0}, "on_each_pair's_order": {"agree": 3, "disagree": 0}, "mean_difference": 1.43, "mean_absolute_difference_as_percent_of_the_mean_size": 2.2, "mean_absolute_difference_in_changes_between_members_as_percent_of_their_mean_size": 6.3}, "PBEsol against r²SCAN+rVV10": {"on_each_member's_sign": {"agree": 3, "disagree": 0}, "on_each_pair's_order": {"agree": 3, "disagree": 0}, "mean_difference": -0.133, "mean_absolute_difference_as_percent_of_the_mean_size": 0.2, "mean_absolute_difference_in_changes_between_members_as_percent_of_their_mean_size": 6.2}, "LDA against r²SCAN+rVV10": {"on_each_member's_sign": {"agree": 3, "disagree": 0}, "on_each_pair's_order": {"agree": 3, "disagree": 0}, "mean_difference": -0.367, "mean_absolute_difference_as_percent_of_the_mean_size": 0.6, "mean_absolute_difference_in_changes_between_members_as_percent_of_their_mean_size": 25.0}}}]}